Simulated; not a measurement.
{"formula": "Ca4MgZn", "space_group": "P4/mmm", "property": "orbital make-up of the electronic states", "method": {"name": "r²SCAN, with Löwdin's projections of the states", "program": "our DFT code", "known_error": "In our tests on 61 crystals, our DFT code and VASP agreed within 0.05 eV on a centre and 1 point on a share nine times in ten, but another choice of orbitals often changes a share by 10 to 60% of itself, and typically moves a centre by 0.1 eV, or by 0.3 for an early metal's d and 0.7 for a metal's p."}, "notes": ["Our DFT code projects the states on free atoms' orbitals, made orthogonal by Löwdin's method, and our own script averages over energy, so counts and shares are approximate.", "A shell's centre is the mean energy of the middle 80% of its filled states, over all its element's atoms, and its marks are the means around their 10% and 90% points. Its count includes its share of the bonds, so a formally empty shell has one too.", "In our tests against measurement (in arXiv:1505.05245 and arXiv:2007.11150), r²SCAN put the d states of Zn and Cd 1.6 to 3.2 eV too high.", "Energies are from the Fermi level, and states are counted down to −17 eV. A shell may have gaps between its marks, so its centre is a mean and needn't be a level. Weight in a distant band can pull a mark far out, and the centre too.", "Densities of states are of both spins, and are converged to about 5%, except beside narrow peaks and in dips. Those at the Fermi level are averaged over about 0.1 eV, so beside a steep edge they take in its tail.", "The rest of the states lies in shells that aren't named, such as most elements' outer s, or in no orbital, as between the atoms. Most metals' empty p shells aren't projected on, so their neighbours' counts and shares take in part of that weight.", "The empty d shell of Ca is projected on for the shares, and not for the counts.", "The d shell of Ca is wide enough to take in part of the neighbours' states, so its weight at the Fermi level can be too high."], "values": {"filled_shells": {"Zn 3d": {"electrons_per_atom": 10.0, "centre_eV": -7.13, "lower_mark_eV": -7.2, "upper_mark_eV": -7.1}}, "states_at_the_fermi_level_per_eV_per_atom": 0.82, "mean_states_per_eV_per_atom_in_ranges_from_the_fermi_level": {"−1.5 to 0 eV": 0.65, "−0.3 to 0 eV": 0.9, "0 to 0.3 eV": 0.85, "0 to 1.5 eV": 0.92}, "shares_at_the_fermi_level_percent": {"Ca 3d": 62, "the rest": 38}, "states_at_the_fermi_level_per_eV_per_atom_of_its_element": {"Ca 3d": 0.76, "Zn 3d": 0.006}}, "structure": {"cell": {"a": 3.79, "c": 13.662}, "sites": [["Ca", "2g", 0, 0, 0.3727], ["Ca", "2h", 0.5, 0.5, 0.156], ["Mg", "1a", 0, 0, 0], ["Zn", "1d", 0.5, 0.5, 0.5]], "relaxed_in": "r²SCAN", "starting_structure": "a calculated one from the Alexandria database"}, "ground_state": {"method": "r²SCAN", "program": "our DFT code", "energy_above_hull_meV_per_atom": 17, "magnetic_order": "none"}, "notes_on_the_results": {"notes": ["Within 1.5 eV of the Fermi level the density of states, per eV and atom and averaged over about 0.1 eV, is highest (1.47) at +1.20 eV. Within 1.5 eV of the Fermi level it is lowest (0.46) at −1.20 eV.", "The remaining notes are on the crystal's structure and ground state.", "The crystal lies 17 meV per atom above another structure of this formula, one built by analogy with a form of Ca₄MgAu, in space group F-43m."]}, "run_times": {"this_property": ["Our DFT code, r²SCAN single point with density of states, 2 runs (6 atoms, 243 k-points, 1,445-point k-mesh for the density of states): 24 to 25 s each on 4 vCPUs (AMD EPYC).", "Of these, the runs added for the analysis of the shells (methods run: r²SCAN) used 1.7 vCPU-minutes.", "Of these, the runs added for the analysis of the Fermi level (methods run: r²SCAN) used 96 vCPU-seconds.", "A calculation may also rest on runs that weren't added for it."]}}